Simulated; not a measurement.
{"formula": "Rb2CoTe2", "space_group": "Ibam", "property": "refractive index and optical absorption", "method": {"name": "r²SCAN+rVV10 by independent particles, moved to HSE06's gap, without excitons, local fields, phonons or spin–orbit coupling", "program": "dft", "known_error": "We have no test on magnets, and in our tests on 54 other crystals with direct gaps over 1.2 eV, it missed the refractive index measured below the gap by 3% on average."}, "notes": ["In a magnet one shift for all transitions is crude, and those within an ion's own shell, which colour many such crystals, are missing. If p, d or f levels of Te form a band edge, spin–orbit coupling mixes them, which can brighten a weak or forbidden transition, though not one that parity forbids, and can shrink the spread between polarisations.", "HSE06 can open a false gap in a magnetic chalcogenide, pnictide or intermetallic compound of V, Cr, Fe, Co or Ni that is really a metal, or make a real gap far too wide: in one of our tests three times the measured one.", "The onsets share the error of HSE06's gap. In our tests on 44 magnetic insulators of 3d metals, HSE06 missed the measured gap, mostly an edge of absorption, by 0.7 eV on average, and was usually too wide.", "Coordinates of k are in the reciprocal axes of the conventional cell.", "The remaining notes are on the crystal's structure and ground state.", "Without a U, the gap in r²SCAN+rVV10 of a compound with moments on an open d shell can be several times too narrow.", "r²SCAN+rVV10 can choose the wrong magnetic order, or give one to a crystal that really has none.", "r²SCAN puts the magnetic metals Cr, Fe and Co too low in energy beside many of their compounds, so this crystal's energy above the hull may be too high."], "values": {"refractive_index_at_long_wavelengths": 2.12, "electronic_permittivity": 4.51, "refractive_index_at_589_nm": 2.28, "refractive_index_at_589_nm_by_polarisation": {"along a": 2.16, "along b": 2.19, "along c": 2.49}, "birefringence_at_long_wavelengths": 0.206, "birefringence_at_589_nm": 0.327, "abbe_number": 6.3, "onset_of_direct_absorption_at_1_per_μm_eV": 2.82, "onset_above_band_gap_eV": 0.0, "onset_of_direct_absorption_at_10_per_μm_eV": 2.83, "direct_absorption_at_589_nm_per_μm": 0, "efficiency_of_an_ideal_solar_cell_0.5_μm_thick_by_direct_absorption_percent": 6.8}, "structure": {"cell": {"a": 7.477, "b": 14.438, "c": 6.886}, "sites": [["Rb", "8j", 0.1733, 0.3562, 0], ["Co", "4a", 0, 0, 0.25], ["Te", "8j", 0.1806, 0.1012, 0]], "relaxed_in": "r²SCAN+rVV10", "starting_structure": "a calculated one from the Alexandria database"}, "ground_state": {"method": "r²SCAN+rVV10", "program": "dft", "energy_above_hull_meV_per_atom": 32, "magnetic_order": "antiferromagnetic"}, "notes_on_the_results": {"notes": ["Every transition is moved up by 1.35 eV, which makes the least direct gap 2.82 eV, as in HSE06. That is also its band gap.", "The transition across r²SCAN+rVV10's least direct gap, at the zone-boundary point k = (0.5, 0, 0.5), is weak: its Kane energy 2|p|²/m is 0.24 eV, as a mean over polarisations (0.00 along a, 0.00 along b and 0.73 along c). The first transition at that point whose mean Kane energy is 1 eV or more lies 2.22 eV higher. But absorption is strong just above that gap, so the transition across the least direct gap doesn't describe the edge.", "Some polarisation reaches 1 per μm at 2.82 eV, and at 2.93 eV all of them do, a spread of 0.11 eV. By axis, it is first reached at 2.93 eV along a, 2.91 eV along b and 2.82 eV along c.", "Up to 10 eV, the mean ε₂, smoothed by 0.1 eV, has peaks of 3.6 at 3.2 eV, 5.0 at 5.6 eV and 7.1 at 6.6 eV.", "Sunlight (AM1.5G) offers 2.9 mA/cm² above the band gap of 2.82 eV, of which a film 500 nm thick on a mirror, with no reflection at its front, absorbs 2.9. With only the radiative loss of a perfect absorber with that gap, a film's efficiency would be 6.8%."]}, "run_times": {"this_property": ["HSE06 single point with band energies (10 atoms, 3×3×3 k-mesh, bands at 6 k-points, spin-polarised): 65 s on 16 vCPUs (Intel Xeon).", "r²SCAN+rVV10 single point with independent-particle optics (10 atoms, 120 k-points, 60-point k-mesh for the optics, 140 bands, k·p interpolation between the k-points, spin-polarised): 30 s on 16 vCPUs (AMD EPYC).", "r²SCAN+rVV10 single point with independent-particle optics (10 atoms, 120 k-points, 1 k-point for the optics, 28 empty bands, spin-polarised): 81 s on 16 vCPUs (Intel Xeon).", "Together these used 47 vCPU-minutes."]}}